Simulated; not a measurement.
{"formula": "Sr2IrSi3", "space_group": "Fmmm", "property": "optical response and colour of a metal", "method": {"name": "r²SCAN", "program": "dft", "known_error": "In our tests on 21 metals, its reflectance near 633 nm missed the measured one by 4 percentage points in the median, but by 19 to 28 in copper, TiN and AuAl₂, and in an earlier test by 38 in VN."}, "notes": ["The spectrum is that of independent particles, without local fields or spin–orbit coupling. The free electrons' damping isn't calculated, but taken as 0.1 eV. The transitions between bands are smeared by 0.1 eV, and their lifetimes, which would smooth peaks and dips, are left out.", "The lowest plasmon is taken as the first energy at which ε₁ rises through zero with an ε₂ under 2, or under 5 if that zero is sharp. The strongest peak of energy loss can lie far higher."], "values": {"unscreened_plasma_energy_of_free_electrons_eV": 3.17, "least_unscreened_plasma_energy_over_polarisations_eV": 0.88, "polarisation_of_plasmon_and_onset": "along c", "lowest_plasmon_eV": 2.41, "interband_onset_eV": null, "width_of_clear_window_above_plasmon_eV": 0.0, "reflectance_percent": {"450 nm": 38, "550 nm": 41, "633 nm": 51, "650 nm": 52}, "permittivity_at_633_nm": {"ε1": -1.2, "ε2": 7.9}, "dip_in_reflectance": {"wavelength_nm": 510, "reflectance_percent": 30}, "interband_ε2": {"0.5 eV": 50, "0.75 eV": 44, "1 eV": 23, "1.25 eV": 15, "1.5 eV": 15, "2 eV": 7.7, "3 eV": 11, "5 eV": 4.8}, "plasmonic_quality_−ε1/ε2_at_633_nm": 0.15, "colour_CIELAB": {"L*": 70, "a*": 12, "b*": 6, "C*": 13}, "sunlight_absorbed_by_an_opaque_piece_percent": 50, "daylight_through_a_10_nm_film_percent": 47, "width_of_hyperbolic_range_eV": 0.04, "absorption_of_a_small_sphere_in_water_um2_per_um3": {"400 to 700 nm": 18, "700 to 1350 nm": 4.7}, "mean_interband_ε2_from_800_to_2500_nm": 28}, "structure": {"cell": {"a": 8.251, "b": 9.47, "c": 14.265}, "sites": [["Sr", "8f", 0.25, 0.25, 0.25], ["Sr", "8h", 0, 0.2453, 0], ["Ir", "8i", 0, 0, 0.1661], ["Si", "8i", 0, 0, 0.3286], ["Si", "16n", 0.2442, 0, 0.0855]], "relaxed_in": "r²SCAN", "starting_structure": "a calculated one from the Alexandria database"}, "ground_state": {"method": "r²SCAN", "program": "dft", "energy_above_hull_meV_per_atom": 54, "magnetic_order": "none"}, "notes_on_the_results": {"notes": ["A reflectance is a flat surface's at normal incidence, and the colour is that of its mirror reflection in daylight. They and ε are means over polarisations. The film is free-standing, and the sunlight is AM1.5G. The sphere is far smaller than the wavelength, and a value for a range is a mean over photon energy. The dip is the lowest clear local minimum from 390 to 750 nm, and its place is only rough.", "The crystal is so anisotropic that the film is calculated from the whole tensor of ε, and not from its mean. The film's value is the daylight that passes through flat grains which are much wider than the wavelength, averaged over all their orientations, for unpolarised light that falls face on. A single crystal 10 nm thick would pass 42 to 50%, depending on its orientation. A film whose grains are far smaller than its thickness would pass 47%, by Bruggeman's effective medium. We haven't tested either model of the grains against a measured film, and grains of a size between them can give a value outside both.", "The free electrons' plasma energy is 3.17 eV (3.8 along a, 0.9 along b and 3.9 along c). The plasmon is given for light polarised along c, where the crystal conducts best. With the transitions between bands, the lowest plasmon lies at 2.41 eV, where that polarisation's ε₁ rises through zero and ε₂, with the free electrons' part, is 4.9. With such a loss a zero counts only if its width is under a fifth of its energy, and this one's width is 0.39 eV. By axis, the lowest plasmons are: none under 8 eV (a zero at 2.30 eV is too damped) along a, none under 8 eV (a zero at 0.25 eV is too damped) along b and 2.41 eV along c.", "Up to 8 eV, the mean ε₂ of the transitions between bands has local peaks of 12 at 3.4 eV and 6.3 at 5.8 eV. For light polarised along c, the ε₂ of the transitions between bands is already over 1 at 0.3 eV, the lowest energy that is looked at, so no onset is given. It is over 1 at the plasmon, so no clear window, in which it would stay under 1, opens there.", "At 633 nm, by axis, ε is −6.2 + 7.9i along a, 11 + 4.4i along b and −8.0 + 11i along c. Depending on the polarisation, it reflects 60% along a, 31% along b and 63% along c, a contrast of 32 points.", "Between 0.5 and 5 eV, a small sphere of it in water absorbs with its most prominent peak at 4.80 eV, where its cross-section for each volume is 78 μm² per μm³ and ε is −1.7 + 4.6i for the polarisation that absorbs most. The sphere's plasmon needs ε₁ near −3.5 and a small ε₂.", "From 0.3 eV, the lowest energy that is looked at, to 2.40 eV, ε₁ is negative for one polarisation and positive for another, and that is the widest of several such stretches. But to count as hyperbolic it has to be larger in size than ε₂ in both, and no such range is 0.05 eV wide. Within that stretch it comes nearest at 1.84 eV, where ε is −9.7 + 9.7i along a, 9.8 + 3.7i along b and −8.9 + 13i along c."]}, "run_times": {"this_property": ["r²SCAN single point with independent-particle optics (12 atoms, 243 k-points, 159 bands, k·p interpolation between the k-points): 2.1 min on 4 vCPUs (AMD EPYC)."]}}